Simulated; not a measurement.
{"property": "binding of a point defect to a dislocation", "host": "BAs", "host_structure": "zinc-blende", "dislocation": "90° Shockley partial", "burgers_vector": "1/6⟨112⟩, 1.95 Å long", "line": "⟨110⟩", "glide_plane": "{111}", "core": "B core", "form": "glide set, with the double-period reconstruction", "defect": "Mn in place of B", "series": ["Substitutes for B, and its vacancy, at the 90° Shockley partial (B core; double period) in BAs, by defect", "Mn in place of B at the dislocations of BAs, by dislocation"], "definition": "The defect's energy in the perfect crystal less that at its best place found at the core, each over the same cell without it, so that a positive value means attraction. The defect is defined by the atoms added and removed, and may take any shape. The main value has the Fermi level at the middle of each method's own gap, and on each side the charge that HSE06 makes stable there, among those found. The cores' own bands keep their filling.", "cell": "A periodic cell of 576 atoms, 13.5 Å long along the line, has two straight dislocations of opposite sign, joined by a ribbon of intrinsic stacking fault. Each lies 17 Å from the nearest other, and the cell was strained to cancel its mean stress, except along the line. The two cores are chemically unlike, and can carry opposite charges, which shifts each one's electrostatic potential. One dislocation takes the defect.", "method": "Plane-wave PAW DFT in our DFT code, at 0 K, with no vibrations or spin–orbit coupling. Every run has a cutoff of 330 eV (the middle of its fade, and below the program's default for many elements), with our DFT code's larger frozen core for As, and Gaussian smearing of 0.01 eV. r²SCAN relaxed the structures, at its own lattice. The values in HSE06 and a dielectric-dependent r²SCAN hybrid (10.7% exact exchange, which is 1/ε∞ in r²SCAN) are single points on those. Each supercell's energy follows our DFT code's search for lower electronic states, magnetic ones included. The reference is a perfect supercell of 576 atoms with the same length along the line. Forces are under 0.02 eV/Å, at the k-point (¼, ¼, ¼). Charged cells have Kumagai and Oba's correction, with r²SCAN's static permittivity (a mean of 9.4), and the two cells are aligned by the potential at the atoms farthest from the cores. A charge counts only where our own test finds its carriers bound to the defect, and not spread through the cell or along a core. A carrier that only a hybrid's own relaxation would trap is missed.", "search": "At the core the learned potential PET-OMat made 66 relaxations, from unlike sites and from random leaps. At each charge of the main search another learned potential relaxed 46 starts. DFT relaxed 17 structures: the lowest of those and some sites picked for their strain or bonding, and at other charges its own lowest and some with a bond opened. The perfect crystal was searched likewise, with 9 in DFT.", "known_errors": "This kind of calculation missed its small check against measurements. In Si, r²SCAN binds neutral O 44% and neutral B 90% more strongly than measured, and neutral Au 53% more weakly, though measurements average over sites. A weaker check of sites, mostly against images of nitride alloys, passed with 9 of 10: in eight cases in GaN, AlN and diamond (four from one experiment) r²SCAN puts the solute on the observed side of the core, as its size alone would, and in GaN it picks the dislocation that gathers more Al, but not the one that gathers more Mg. Binding energies in other hosts, and the charge levels, are unchecked. In 15 repeats, a cell with 1.8 times the atoms changed r²SCAN's binding by 0.025 eV (3%) on average, and by up to 0.08 eV (20%) for a charged dopant in GaAs. In 5, a longer line changed it by 0.016 eV (1%) on average. In 29 random cases, two searches from different seeds, one twice as wide and neither with exchanges of atoms, gave main values within 0.05 eV in 25. For a vacancy and an interstitial in SiC they differed by 0.6 and 0.7 eV (19 and 66%). In 6 cases the energy at some charge differed by over 0.1 eV, so the other charges and the levels are less sure. On 67 bindings in 14 semiconductors, r²SCAN in VASP differed by 0.024 eV (2%) on average, and at most by 0.18 eV (43%), for Cu in InP. That leaves out five in which VASP ended in another spin state, and those in which it gave no value. In 58 tests of r²SCAN, PBEsol and RPBE on small cells, these settings gave forces within 0.5% of those at 600 eV with the default cores.", "doubts": ["Some of these results are doubtful; see the notes after them."], "charge": {"at_the_core": 0, "in_the_perfect_crystal": -1}, "binding_energy_eV": {"r²SCAN": 1.58, "HSE06": 1.54, "dielectric-dependent r²SCAN hybrid": 1.54}, "agreement": "All find attraction. They span 0.04 eV, or 3% of their mean size.", "by_charge": {"+2": {"r²SCAN at the core": "1 B + 3 As at 2.05–2.39 Å, 2.0 μB, but not stable while the clean core is neutral, so the core itself may hold these carriers", "r²SCAN in the perfect crystal": "4 As at 2.30–2.31 Å, 2.0 μB, and metastable, as freeing carriers to a band gains 0.21 eV"}, "+1": {"r²SCAN at the core": "1 B + 3 As at 2.04–2.38 Å, 3.0 μB", "r²SCAN in the perfect crystal": "4 As at 2.29–2.32 Å, 3.0 μB", "binding_eV": {"r²SCAN": 2.02, "HSE06": 2.27}}, "0": {"r²SCAN at the core": "4 As + 1 B at 2.29–2.76 Å, 4.0 μB", "r²SCAN in the perfect crystal": "4 As at 2.31 Å, 4.0 μB", "binding_eV": {"r²SCAN": 1.8, "HSE06": 1.96}}, "−1": {"r²SCAN at the core": "not calculated", "r²SCAN in the perfect crystal": "4 As at 2.31 Å, 5.0 μB"}, "−2": {"r²SCAN at the core": "changes the other dislocation's bonds, probably by passing carriers to it", "r²SCAN in the perfect crystal": "leaves electrons in a band"}}, "charge_levels": {"about": "Transitions between the charges that count, in eV above the perfect crystal's valence edge, so with no shallow, hydrogen-like ones. HSE06 has only the charges that r²SCAN makes stable, or nearly so, in or near its gap, at the core or in the crystal. The core's are given only within the window in which the clean core stays neutral, as judged by the clean array's bands and by opening a bond to trap two carriers.", "r²SCAN": {"crystal's_gap": 1.4, "in_the_perfect_crystal": {"+1/0": 0.05, "0/−1": 0.48}, "window": [0.11, 0.54], "at_the_core": {"+1/0": 0.27}, "binding_eV_with_the_Fermi_level_at_the_window's_ends": [1.96, 1.74]}, "HSE06": {"crystal's_gap": 1.84, "in_the_perfect_crystal": {"+1/0": 0.05, "0/−1": 0.51}, "window": [0.13, 0.98], "at_the_core": {"+1/0": 0.36}, "binding_eV_with_the_Fermi_level_at_the_window's_ends": [2.19, 1.48]}}, "by_place": {"about": "r²SCAN's binding at each unlike place that it relaxed, with the charge 0 there and in the perfect crystal. It leaves out 4 where the defect didn't hold that charge or the other dislocation changed, which may be lower.", "columns": ["x from the core's middle (Å)", "y", "the clean site's volume (% over the crystal's)", "nearest atoms", "binding (eV)"], "rows": [[0.0, -2.5, 7.9, "4 As + 1 B at 2.29–2.76 Å", 1.8], [-0.1, -2.4, 6.9, "4 As + 1 B at 2.29–2.66 Å", 1.77], [7.9, -8.3, 0.3, "4 As at 2.30–2.33 Å", 0.08, "between the dislocations"]]}, "structures_in_r²SCAN": {"about": "Of the main states. Atoms are given in Å from the guest, with z along the line, and at the core y normal to {111}. The crystal's nearest neighbours are 2.07 Å apart. A Löwdin charge depends on its basis, and suits only a comparison of the two places.", "clean_core": {"period_ang": 6.77, "in_6.77_ang_of_line": {"rings_of_3_4_5_or_7_atoms": {"5": 4, "7": 8}, "atoms_without_their_four_usual_neighbours": {"B bonded to 3 As and 1 B": 4}}, "shortest_and_longest_bonds_ang": {"B–As": [2.0, 2.22], "B–B": [1.79, 1.79]}, "least_and_greatest_bond_angle_deg": [91, 134]}, "at_the_core": {"ang_from_the_core's_middle": 2.5, "side": "away from the extra half-plane (stretched)", "clean_site's_Voronoi_volume_percent_over_the_crystal's": 7.9, "clean_site's_neighbours": {"As": 4}, "electron's_potential_energy_at_the_clean_site_over_the_far_atoms'_eV": 0.03, "nearest_atoms": "4 As + 1 B at 2.29–2.76 Å", "ang_off_its_site": 0.36, "host_atoms_that_moved_over_0.3_bonds": 0, "Lowdin_charge_e": 0.96, "moment_added_to_the_cell_muB": 4.0, "guest's_Hirshfeld_moment_muB": 3.72, "atoms": ["Mn 0.00 0.00 0.00", "As -0.82 2.05 -0.61", "As 1.22 -1.09 1.69", "As 1.15 -0.92 -1.91", "As -2.22 -0.93 -0.06", "B 0.63 2.57 0.80", "B 0.15 -0.26 3.23", "As 0.54 1.80 2.90", "B 2.30 2.60 0.14", "B -3.17 -0.26 1.65", "B 0.15 -0.21 -3.58", "B 3.19 -0.32 1.63", "B 3.14 -0.28 -1.80", "B -2.03 -3.04 -0.08", "B -3.19 -0.25 -1.79", "B 1.02 -3.03 -1.80", "B 1.05 -3.13 1.61", "B -2.67 2.59 -0.07"]}, "in_the_perfect_crystal": {"nearest_atoms": "4 As at 2.31 Å", "ang_off_its_site": 0.01, "host_atoms_that_moved_over_0.3_bonds": 0, "Lowdin_charge_e": 0.92, "moment_added_to_the_cell_muB": 5.0, "guest's_Hirshfeld_moment_muB": 3.98, "charge_correction_eV": 0.09, "atoms": ["Mn 0.00 0.00 0.00", "As 1.10 -0.78 -1.87", "As 0.01 2.31 0.00", "As 1.10 -0.78 1.87", "As -2.17 -0.78 0.00", "B 0.03 -0.02 -3.43", "B 0.03 -0.02 3.43", "B -0.98 2.82 -1.71", "B -2.99 -0.02 -1.71", "B -0.98 2.82 1.71", "B -2.99 -0.02 1.71", "B 1.99 2.82 0.00", "B -2.00 -2.82 0.00", "B 2.99 -0.02 -1.73", "B 2.99 -0.02 1.74", "B 1.02 -2.82 -1.73", "B 1.02 -2.82 1.74"]}}, "notes_on_the_results": {"doubts": ["In r²SCAN the clean cell would itself take up charge at that Fermi level, so the neutral line isn't the true reference there."]}, "run_times": ["r²SCAN relaxation of the host alone in the dipole's cell, with a search for lower electronic states, in our DFT code (576 atoms): 20 s on one H100.", "a search of a defect's sites and shapes, with the learned potential PET-OMat, 2 runs (576 atoms): 217 to 343 s each on 16 vCPUs (AMD EPYC 9755).", "r²SCAN relaxation of the defect in the dipole's cell, with a search for lower electronic states, in our DFT code, 17 runs (576 atoms): 33 to 113 s each on one H100.", "relaxations with a learned potential, and not DFT, 9 runs (576 atoms): 3 to 10 s each on one shared H100.", "HSE06 single point of the defect in the dipole's cell, with a search for lower electronic states, in our DFT code, 3 runs (576 atoms): 53 to 84 s each on one H100.", "HSE06 single point of the host alone in the dipole's cell, with a search for lower electronic states, in our DFT code (576 atoms): 34 s on one H100.", "r²SCAN relaxation of carriers that the clean core traps, in the dipole's cell, with a search for lower electronic states, in our DFT code, 2 runs (576 atoms): 23 to 40 s each on one H100.", "dielectric-dependent r²SCAN hybrid single point of the defect in the dipole's cell, with a search for lower electronic states, in our DFT code (576 atoms): 100 s on one H100.", "dielectric-dependent r²SCAN hybrid single point of the host alone in the dipole's cell, with a search for lower electronic states, in our DFT code (576 atoms): 42 s on one H100.", "r²SCAN relaxation of the host alone in the perfect supercell, with a search for lower electronic states, in our DFT code (576 atoms): 20 s on one H100.", "r²SCAN relaxation of the defect in the perfect supercell, with a search for lower electronic states, in our DFT code, 9 runs (576 atoms): 35 to 65 s each on one H100.", "HSE06 single point of the defect in the perfect supercell, with a search for lower electronic states, in our DFT code, 4 runs (576 atoms): 90 to 131 s each on one H100.", "HSE06 single point of the host alone in the perfect supercell, with a search for lower electronic states, in our DFT code (576 atoms): 38 s on one H100.", "dielectric-dependent r²SCAN hybrid single point of the defect in the perfect supercell, with a search for lower electronic states, in our DFT code (576 atoms): 110 s on one H100.", "dielectric-dependent r²SCAN hybrid single point of the host alone in the perfect supercell, with a search for lower electronic states, in our DFT code (576 atoms): 47 s on one H100."]}